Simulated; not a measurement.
{"formula": "Nb3Si", "space_group": "P4_2/n", "property": "lattice thermal conductivity", "of": {"temperature_K": 300}, "method": {"name": "the phonons' Boltzmann equation with three-phonon, four-phonon and isotope scattering but none by electrons, and wave-like tunnelling between branches, on forces from r²SCAN", "program": "The DFT code, phono3py 4.13 and FourPhonon 1.3, with our own scripts for the force constants", "known_error": "In our test on six metals, against the lattice's part in published calculations that have the electrons' scattering, three came within 15% and three were about 2 to 4 times too high, and four carbides and nitrides that we checked for their high values were 4 to 9 times too high."}, "notes": ["The conductivity is a mean over directions, for the perfect lattice as it is at 0 K, whether or not that survives to this temperature.", "The force constants were fitted to the forces in 46 randomly displaced supercells, without the long-range forces of Born charges, which need a gap.", "In r²SCAN the crystal has no gap, or one of under 0.1 eV. Heat that electrons carry, which is most of a good metal's, is left out, and so is their scattering of phonons. In our test, InAs, InSb and black phosphorus, whose calculated gaps are under 0.1 eV, came within 13% of their measured conductivities. Cu, TiC and θ-TaN came within 15% of the lattice's part in published calculations that have that scattering, but W was 4 times as high. Al was about 2 to 3.5 times as high as published even without it. TiN, HfN, TaC and NbC, which were checked for their high values, were 4 to 9 times as high as published lattice parts.", "The strongest bonds set the cubic forces' share, which says little of a loosely held atom.", "The carriers' medians are weighted by the heat that each mode carries, and that of the free path needn't be the product of the other two. These medians follow whichever modes still carry the heat, so more scattering can raise them.", "Branches are counted from the lowest at each wavevector.", "The phonons' mesh has 175 wavevectors, and a listed mode's share of the heat is that of all its equivalent wavevectors together. The modes nearest Γ also stand for the longer waves that the mesh misses, so their shares, and those of the lowest frequencies, depend on the mesh.", "Tunnelling between branches is in the conductivity, and is left out of the shares of the heat and of the medians.", "The grains' walls are taken to scatter every phonon. The values by axis within one grain have the bulk crystal's tunnelling.", "An element's sites are numbered in the order in which the structure lists them.", "The heat capacity and the diffusivity too are the vibrations' alone.", "The supercells' electrons are smeared by 0.2 eV, which weakens any anomaly that comes from the Fermi surface.", "Wavevectors q are in the reciprocal axes of the conventional cell."], "caution": "Some of these results are doubtful; see the notes after them.", "structure": {"origin_choice": 2, "cell": {"a": 10.227, "c": 5.206}, "sites": [["Nb", "8g", 0.0363, 0.5602, 0.2351], ["Nb", "8g", 0.1042, 0.2335, 0.0239], ["Nb", "8g", 0.153, 0.6652, 0.7157], ["Si", "8g", 0.0444, 0.2216, 0.5303]], "relaxed_in": "r²SCAN", "starting_structure": "a measured one from the Crystallography Open Database"}, "values": {"conductivity_W_per_m_K": 10, "conductivity_by_axis_W_per_m_K": {"a": 10, "b": 10, "c": 11}, "isotopically_pure_conductivity_W_per_m_K": 10, "conductivity_in_100_nm_grains_W_per_m_K": 5.8, "conductivity_by_axis_within_one_100_nm_grain_W_per_m_K": {"a": 5.2, "b": 5.2, "c": 7.0}, "frequency_below_which_heat_is_carried_in_100_nm_grains_cm-1": {"50%": 88, "90%": 153}, "percent_of_heat_by_the_lowest_three_branches_in_100_nm_grains": 41, "lattice_thermal_diffusivity_mm2_per_s": 4.8, "isochoric_heat_capacity_MJ_per_m3_K": 2.19, "heat_carriers": {"median_free_path_nm": 63, "median_speed_km_per_s": 3.0, "median_lifetime_ps": 22, "percent_of_heat_capacity_that_carries_half_the_heat": 0.92}, "frequency_below_which_heat_is_carried_cm-1": {"50%": 68, "90%": 133}, "percent_of_heat_by_frequency_cm-1": {"0 to 40": 27, "40 to 60": 14, "60 to 80": 18, "80 to 100": 16, "100 to 120": 10, "120 to 140": 7, "140 to 160": 3, "over 160": 5}, "percent_of_heat_by_branch": {"1": 17, "2": 18, "3": 21, "4": 4, "5": 6, "6": 3, "7 to 96": 30}, "modes_that_carry_the_most_heat": [{"branch": 3, "at": "q = (1/5, 0, 0)", "equivalent_wavevectors": 4, "frequency_cm-1": 39, "speed_km_per_s": 5.8, "lifetime_ps": 85, "percent_of_heat": 7.6}, {"branch": 1, "at": "q = (1/5, 0, 0)", "equivalent_wavevectors": 4, "frequency_cm-1": 22, "speed_km_per_s": 3.3, "lifetime_ps": 140, "percent_of_heat": 3.9}, {"branch": 3, "at": "q = (1/5, 0, 1/7)", "equivalent_wavevectors": 8, "frequency_cm-1": 67, "speed_km_per_s": 5.3, "lifetime_ps": 23, "percent_of_heat": 3.8}, {"branch": 2, "at": "q = (1/5, 0, 0)", "equivalent_wavevectors": 4, "frequency_cm-1": 23, "speed_km_per_s": 3.5, "lifetime_ps": 90, "percent_of_heat": 3.0}, {"branch": 2, "at": "q = (1/5, 0, 1/7)", "equivalent_wavevectors": 8, "frequency_cm-1": 39, "speed_km_per_s": 3.4, "lifetime_ps": 42, "percent_of_heat": 3.0}, {"branch": 3, "at": "q = (1/5, 1/5, 0)", "equivalent_wavevectors": 4, "frequency_cm-1": 59, "speed_km_per_s": 6.1, "lifetime_ps": 30, "percent_of_heat": 2.6}, {"branch": 1, "at": "q = (1/5, 0, 1/7)", "equivalent_wavevectors": 8, "frequency_cm-1": 35, "speed_km_per_s": 3.1, "lifetime_ps": 42, "percent_of_heat": 2.5}, {"branch": 3, "at": "q = (1/5, 1/5, 1/7)", "equivalent_wavevectors": 8, "frequency_cm-1": 78, "speed_km_per_s": 4.5, "lifetime_ps": 21, "percent_of_heat": 2.1}], "heat_capacity_weighted_anharmonic_linewidth_percent_of_frequency": 0.48, "cubic_forces_at_classical_thermal_displacements_percent_of_harmonic": 12, "four_phonon_percent_of_heat_carrying_phonons_scattering": 2, "tunnelling_percent_of_conductivity": 2}, "ground_state": {"method": "r²SCAN", "program": "dft", "energy_above_hull_meV_per_atom": 11, "magnetic_order": "none"}, "notes_on_the_results": {"notes": ["Its phonons live so long that scattering by electrons, which is left out, may well dominate. So the conductivity may be several times too high, and fall too fast with temperature.", "The conductivity would be 2% higher without four-phonon scattering, and unchanged in the relaxation-time approximation.", "Our own correction for the longest sound waves, which phono3py's mesh samples poorly, gives 14% of the conductivity.", "Tunnelling isn't calculated again for the mean values without four-phonon scattering, with one isotope of each element and in grains, but is held at 0.26 W/(m K).", "By the fitted force constants, the lowest optical mode at Γ is 83 cm⁻¹, with 88% of its kinetic energy on Nb (36% on Nb3 and 31% on Nb2) and 12% on Si; and the lowest mode of the waves that double the cell, at X, is 52 cm⁻¹, moving the atoms mostly along c, with 92% of its kinetic energy on Nb (34% on Nb3 and 30% on Nb1).", "A separate calculation of its harmonic spectrum, by frozen waves, found no imaginary mode at its own wavevectors."]}, "run_times": {"this_property": ["Drawing of randomly displaced supercells: 2 s on 4 vCPUs (AMD EPYC).", "r²SCAN single point, 50 runs: from 83 s (96 atoms, 18 k-points) to 6.6 min (160 atoms, 32 k-points) on 16 vCPUs (AMD EPYC), summing to 2.5 h.", "phono3py and FourPhonon, phonon Boltzmann transport with three-phonon scattering and randomly sampled four-phonon processes, after a fit of force constants to given forces (32 atoms, 175 three-phonon q-points): 4.6 min on 16 vCPUs (AMD EPYC).", "Together these used 42 vCPU-hours."]}}